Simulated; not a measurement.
{"formula": "InAs", "space_group": "F-43m", "property": "point defect", "of": {"defect": "In on As's site"}, "method": {"name": "r²SCAN+rVV10 supercell at one k-point, searched from several starting structures in PBEsol, corrected for its size, and set against HSE06's band edges, with the energies of the states that are stable or nearly so from a larger supercell of 128 atoms", "program": "VASP 6.6.1, with our DFT code for the band edges and the permittivity, and pydefect 0.10.1 for the correction", "known_error": "This sort of defect wasn't checked systematically, but donors' levels deeper than 0.1 eV were 0.4 eV from measured ones on average, and anion vacancies' 0.6 eV; formation energies were 0.5 eV off for Schottky and Frenkel pairs, nearly all in halides, and a like calculation of neutral oxygen vacancies was 0.8 eV off; those tests had no larger supercell."}, "notes": ["Charges from +2 to −2 were calculated, in a supercell of 54 atoms whose images lie 12.9 Å apart. There, at one mean-value k-point, away from Γ, VASP relaxed 14 defect structures with PBEsol, and then, with r²SCAN+rVV10, the best at each charge that the defect held. A relaxation stops, often at its first step in the second functional, once it is predicted to gain under 4 meV more in the first or 8 meV in the second, and that gain is counted. One that runs out of steps may have up to 50 meV left. The size correction (after Kumagai and Oba) uses a static permittivity of 14.9, from our DFT code's perturbation theory with r²SCAN. That functional gives this crystal a direct gap of only 0.15 eV, so the permittivity is a rough one, from a coarse k-mesh that avoids the points of high symmetry."], "caution": "Some of these results are doubtful; see the notes after them.", "structure": {"cell": {"a": 6.082}, "sites": [["In", "4a", 0, 0, 0], ["As", "4c", 0.25, 0.25, 0.25]], "relaxed_in": "r²SCAN+rVV10", "starting_structure": "a measured one from the Crystallography Open Database"}, "values": {"host_band_gap_eV": 0.43, "stable_charges": [2, 1, 0], "transition_levels": [{"charges": "+2/+1", "above_valence_band_eV": 0.06, "below_conduction_band_eV": 0.37}, {"charges": "+1/0", "above_valence_band_eV": 0.34, "below_conduction_band_eV": 0.09}], "formation_energy_with_fermi_level_at_valence_band_top_eV": {"+2": 1.4, "+1": 1.45, "0": 1.79, "-1": 2.44, "-2": 3.61}, "formation_energy_with_fermi_level_in_mid_gap_eV": 1.67, "growth_for_these_energies": {"favours_the_defect": "most", "chemical_potentials_from_elements_at_0_K_eV": {"In": 0.0, "As": -0.72}, "in_equilibrium_with": ["elemental In"]}, "opposite_growth": {"chemical_potentials_from_elements_at_0_K_eV": {"In": -0.72, "As": 0.0}, "in_equilibrium_with": ["elemental As"], "adds_to_formation_energy_eV": 1.44}, "unpaired_electrons": {"+2": 0, "+1": 1, "0": 0}}, "ground_state": {"method": "r²SCAN+rVV10", "program": "our DFT code", "energy_above_hull_meV_per_atom": 0, "magnetic_order": "none"}, "notes_on_the_results": {"notes": ["Aligned by the mean electrostatic potential, HSE06's valence-band top lies 0.14 eV below r²SCAN+rVV10's, and its conduction-band bottom 0.16 eV above r²SCAN+rVV10's, whose gap is 0.13 eV with the supercell's settings. Unless it is said below, a deep level stays put while those edges move, so its depth changes by that edge's shift.", "With r²SCAN+rVV10, VASP also relaxed the states that are stable or nearly so in a larger supercell, of 128 atoms whose images lie 17.2 Å apart, and corrected them likewise. That changed their energies by +0.20 eV at +2, +0.19 eV at +1, +0.14 eV at 0 and +0.02 eV at −1. The results include those changes, while the structures and any other state's energy are the first cell's. Counting from the valence-band top, the first cell alone gave (+2/+1) at 0.07 eV; (+1/0) at 0.39 eV. A still larger cell might move the formation energy by up to as much again, either way.", "No negative state was found to be stable in the gap (though the crossing (0/−1) lies only 0.22 eV inside the conduction band).", "At a charge of 0, it has 4 In at 2.67 to 2.83 Å, where As had 4 In at 2.63 Å. At a charge of +1, with one unpaired electron, it has 4 In at 2.71 to 2.94 Å, where As had 4 In at 2.63 Å. At a charge of +2, it has 4 In at 2.73 to 3.11 Å, where As had 4 In at 2.63 Å.", "That near the valence-band top, and at so high a charge, (+2/+1) may not lie in the gap at all, given the error of the correction for the cell's size.", "The level (+2/+1) lies inside r²SCAN's own valence band, and would leave the gap if it moved with that edge to HSE06's. Only the nearest neighbours are listed, so longer bonds may be left out.", "The remaining notes are on the crystal's structure and ground state.", "In r²SCAN+rVV10, a gap as narrow as this crystal's is often half the real one, or less."]}, "run_times": {"this_property": ["Our DFT code, r²SCAN single point, 2 runs (2 atoms): 2 s (6×6×6 k-mesh) and 6 s (9×9×9 k-mesh) on 4 vCPUs (AMD EPYC 9R45).", "Our DFT code, r²SCAN single point with band energies, 4 runs (2 atoms, 7×7×7 k-mesh): from 3 s (bands at 2 k-points) to 5 s (bands at 4 k-points) on 4 vCPUs, summing to 16 s.", "Our DFT code, HSE06 single point with band energies, 2 runs (2 atoms, 7×7×7 k-mesh): 5 s (bands at 1 k-point) and 17 s (bands at 2 k-points) on 16 vCPUs (AMD EPYC).", "Our DFT code, r²SCAN DFPT permittivity and Born charges with their ground state (2 atoms, 5×5×5 k-mesh): 16 s on 4 vCPUs (Intel Xeon Platinum 8488C).", "Our DFT code, r²SCAN DFPT Γ-point phonons with their ground state (2 atoms, 5×5×5 k-mesh): 31 s on 4 vCPUs (Intel Xeon Platinum 8259CL).", "pydefect, finite-size charge corrections, 17 runs: 2 to 3 s each on 4 vCPUs, summing to 38 s.", "Its runs, timed or not, include those on the perfect crystal, and any on an element, but not those behind its hull of competing phases."]}}